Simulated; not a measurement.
{"formula": "Sr2SiS4", "space_group": "P2_1/m", "property": "Seebeck coefficient against doping and temperature", "of": {"carriers": "holes"}, "method": {"name": "Boltzmann equation at a constant relaxation time, on r²SCAN's bands with spin–orbit coupling", "program": "The DFT code and BoltzTraP2 26.3.1"}, "notes": ["BoltzTraP2 interpolated the bands from 321 k-points that symmetry leaves distinct, and misses further points near the edges by about 1 meV.", "Each mass is that of one parabolic band with as many holes and the same conductivity or Seebeck coefficient.", "While one sign of carrier conducts, the coefficient depends on how the relaxation time changes with energy, and not on its length. The second set of values has scattering in proportion to the density of states, which in doped crystals missed measurements by more, nearly always falling short, and sometimes had the wrong sign.", "Doping only moves the Fermi level in the static crystal's bands, which is crude at 10²¹ per cm³. Phonon drag and polarons are left out, and whether the crystal can be so doped or so heated isn't calculated.", "The remaining notes are on the crystal's structure and ground state.", "The gap in r²SCAN is typically 20 to 30% too narrow, by our tests."], "caution": "Some of these results are doubtful; see the notes after them.", "structure": {"cell": {"a": 6.602, "b": 6.659, "c": 8.261, "beta": 108.25}, "sites": [["Sr", "2e", 0.216, 0.25, 0.0482], ["Sr", "2e", 0.2751, 0.25, 0.5707], ["Si", "2e", 0.7788, 0.25, 0.2033], ["S", "2e", 0.5827, 0.25, 0.3644], ["S", "2e", 0.6134, 0.25, 0.9382], ["S", "4f", 0.0101, 0.5016, 0.737]], "relaxed_in": "r²SCAN", "starting_structure": "a calculated one from the Materials Project"}, "values": {"net_doping_per_cm3": [1e+18, 1e+19, 1e+20, 1e+21], "seebeck_coefficient_microvolt_per_K": {"300 K": [602, 405, 215, 59], "600 K": [690, 492, 296, 122], "900 K": [743, 545, 348, 164]}, "seebeck_coefficient_with_scattering_by_density_of_states_microvolt_per_K": {"300 K": [530, 334, 159, 36], "600 K": [635, 437, 244, 73], "900 K": [686, 488, 292, 107]}, "seebeck_coefficient_by_axis_microvolt_per_K": {"best conducting": {"300 K": [607, 410, 221, 65], "600 K": [697, 499, 303, 128], "900 K": [749, 551, 354, 168]}, "second": {"300 K": [585, 388, 195, 21], "600 K": [649, 451, 253, 63], "900 K": [693, 495, 297, 109]}, "third": {"300 K": [574, 378, 204, 80], "600 K": [720, 522, 331, 174], "900 K": [811, 613, 417, 241]}}, "conductivity_over_relaxation_time_1e18_per_ohm_m_s": {"300 K": [0.021, 0.21, 2.0, 15], "600 K": [0.017, 0.17, 1.7, 14], "900 K": [0.014, 0.14, 1.4, 12]}, "conductivity_over_relaxation_time_by_axis_1e18_per_ohm_m_s": {"best conducting": {"300 K": [0.049, 0.49, 4.8, 38], "600 K": [0.042, 0.42, 4.1, 36], "900 K": [0.036, 0.35, 3.5, 32]}, "second": {"300 K": [0.013, 0.13, 1.2, 6.0], "600 K": [0.0082, 0.082, 0.77, 4.7], "900 K": [0.0054, 0.054, 0.52, 3.6]}, "third": {"300 K": [0.0013, 0.012, 0.11, 0.92], "600 K": [0.001, 0.01, 0.098, 0.98], "900 K": [0.001, 0.01, 0.1, 1.1]}}, "fermi_level_below_the_valence_band_top_eV": {"300 K": [-0.11, -0.05, 0.01, 0.13], "600 K": [-0.29, -0.17, -0.05, 0.11], "900 K": [-0.49, -0.32, -0.13, 0.08]}, "conductivity_mass_in_electron_masses": {"300 K": [1.3, 1.3, 1.4, 1.9], "600 K": [1.7, 1.7, 1.7, 2.0], "900 K": [2.0, 2.0, 2.0, 2.3]}, "seebeck_mass_in_electron_masses": {"300 K": [2.3, 2.3, 2.4, 2.0], "600 K": [2.3, 2.3, 2.3, 2.3], "900 K": [2.3, 2.3, 2.3, 2.3]}, "highest_power_factor_over_relaxation_time_1e10_W_per_m_K2_s": {"300 K": 10, "600 K": 21, "900 K": 32}, "doping_at_that_power_factor_per_cm3": {"300 K": 2e+20, "600 K": 6e+20, "900 K": 1e+21}, "seebeck_coefficient_at_that_power_factor_microvolt_per_K": {"300 K": 160, "600 K": 160, "900 K": 164}, "gap_of_these_bands_eV": 3.4}, "ground_state": {"method": "r²SCAN", "program": "dft", "energy_above_hull_meV_per_atom": 0, "magnetic_order": "none"}, "notes_on_the_results": {"notes": ["The bands have a gap of 3.40 eV, against a gap of 3.40 eV without spin–orbit coupling.", "Within 0.3 eV of their top, the valence bands have maxima at Γ (one valley), at the zone-boundary point k = (0, 0, 0.5) (one valley, 0.25 eV lower) and at a point near k = (0.17, 0, 0.25) (2 valleys, 0.29 eV lower). Here k is in the reciprocal axes of the conventional cell. Valleys with a barrier of under 15 meV between them count as one.", "The values without an axis are for grains of all orientations side by side. In so low a symmetry the axes are the conductivity's principal ones, which are found anew at each doping and temperature. It can conduct under 5% as well along the third as it does at best, so the coefficient there is of little use.", "The highest power factor is sought among the dopings of 10¹⁷ to 10²¹ per cm³ that give the coefficient the carriers' own sign, and leave the Fermi level within 0.5 eV of the gap. At 900 K it is still rising at one of those limits.", "The remaining notes are on the crystal's structure and ground state.", "Learned potentials relaxed some other structures of this formula and put them higher, and DFT didn't calculate them, so one may still be lower."], "on_the_method": {"known_error": "In our only tests with gaps over 1 eV in r²SCAN, on three oxides and TiCoSb, whose gaps reach 2.2 eV, it fell short of all 14 measured coefficients, typically by a third."}}, "run_times": {"this_property": ["r²SCAN+SOC single point with band energies, 3 runs (14 atoms, 24 k-points): from 22 s (bands at 39 k-points) to 63 s (bands at 175 k-points) on 16 vCPUs (AMD EPYC), summing to 2.3 min.", "BoltzTraP2, band interpolation and Boltzmann transport (14 atoms, 15 bands, 321 irreducible k-points): 5 s on 4 vCPUs (Intel Xeon).", "BoltzTraP2, band interpolation and search for valleys (14 atoms, 15 bands, 321 irreducible k-points): 2 s on 4 vCPUs (Intel Xeon).", "Together these used 38 vCPU-minutes."]}}